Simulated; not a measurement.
{"formula": "Mn2Rh5SnB2", "space_group": "P4/mbm", "property": "Mössbauer parameters", "of": {"nucleus": "119Sn"}, "method": {"name": "r²SCAN", "program": "dft", "known_error": "In our tests its isomer shifts missed 27 measured ones by 0.12 mm/s on average, and its splittings were typically a quarter off, and too large for tin(II)."}, "notes": ["The parameters are for atoms at rest. Velocities are for the γ ray of 23.87 keV. The splitting has the sign of eQVzz, for the excited level's tabulated quadrupole moment Q of −132 mb (Stone, IAEA, INDC(NDS)-0833, 2021).", "The hyperfine field rests on the calculated magnetic order, leaves out its orbital and dipolar parts, and isn't given as a value. At Sb in Pd₂MnSb it was 15% too large (Phys. Rev. C 13, OSTI 7362589).", "The isomer shift is against CaSnO₃ or SnO₂, from the density at the nucleus by a straight line that is fitted to the measured shifts of 27 sites. How well it ranks similar crystals hasn't been tested.", "Spin–orbit coupling is left out, which can move the gradients at and beside Sn. In our tests it moved some heavy elements' by next to nothing, and Bi's in Bi₂Se₃ by over half.", "The gradients are those of the magnetic state, whose order, uneven filling of the orbitals or slight distortion can give a site a gradient or an asymmetry that the structure's symmetry forbids.", "The remaining notes are on the crystal's structure and ground state.", "r²SCAN can give a metal moments that are too large, or that the real one lacks, and can choose the wrong order."], "values": {"sites": {"Sn": {"isomer_shift_mm_per_s": 1.38, "quadrupole_splitting_mm_per_s": -1.0, "Vzz_1e21_V_per_m2": 12.1, "asymmetry": 0, "Vzz_axis": "along c (towards a neighbouring Sn)", "contact_hyperfine_field_T": null}}}, "structure": {"cell": {"a": 9.487, "c": 2.948}, "sites": [["Mn", "4g", 0.1761, 0.6761, 0], ["Rh", "2c", 0, 0.5, 0.5], ["Rh", "8j", 0.0722, 0.222, 0.5], ["Sn", "2a", 0, 0, 0], ["B", "4g", 0.3775, 0.8775, 0]], "relaxed_in": "r²SCAN", "starting_structure": "a calculated one from the Alexandria database"}, "ground_state": {"method": "r²SCAN", "program": "dft", "energy_above_hull_meV_per_atom": 0, "magnetic_order": "antiferromagnetic"}, "notes_on_the_results": {"notes": ["At Sn the calculation gives a contact hyperfine field of size 19.7 T.", "By Löwdin's projections, Sn's valence shell holds 1.25 s and 2.86 p electrons, of which the p orbital along the axis of Vzz holds 0.81 electrons, and the two across it 1.03 each on average. These counts move charge from anions to cations, so they compare only between sites with like neighbours, and to about 0.03 electron. In our tests such counts followed large changes of a gradient, but not always those of about 10%. In a few test crystals an s electron was worth about +3.6 mm/s of shift, and a p electron −0.4."]}, "run_times": {"this_property": ["r²SCAN single point with electric field gradients, 2 runs (40 atoms, spin-polarised): 1.8 min (90 k-points) and 4.1 min (192 k-points) on 16 vCPUs (Intel Xeon).", "r²SCAN single point (40 atoms, 160 k-points, spin-polarised): 3.5 min on 16 vCPUs (Intel Xeon).", "Together these used 2.5 vCPU-hours."]}}